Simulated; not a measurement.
{"formula": "Ac2BiHO", "space_group": "I-4m2", "property": "electric field gradients and quadrupole couplings", "method": {"name": "r²SCAN", "program": "dft", "known_error": "In our tests on 74 crystals, 83 quadrupole couplings of various elements lay typically 10% from the measured ones, and within 25% four times in five, though small ones can be far off."}, "notes": ["The gradients are for atoms at rest. Vzz is the tensor's principal value of largest size. A coupling is the size of eQVzz/h, for the isotope's tabulated quadrupole moment Q (Stone, IAEA, INDC(NDS)-0833, 2021, and for Bi arXiv:2503.19488). The gradients are calculated with harder PAW data than usual, which can change the gradients at elements other than Bi by about a tenth.", "Spin–orbit coupling is left out, which can move the gradients at and beside Bi. In our tests it moved some heavy elements' by next to nothing, and Bi's in Bi₂Se₃ by over half.", "Our tests had no ²H. Where water or a CH₃, NH₃ or NH₄ group turns, a measured coupling is an average, and can be far smaller."], "caution": "Some of these results are doubtful; see the notes after them.", "structure": {"cell": {"a": 4.264, "c": 13.431}, "sites": [["Ac", "4e", 0, 0, 0.3515], ["Bi", "2a", 0, 0, 0], ["O", "2c", 0, 0.5, 0.25], ["H", "2d", 0, 0.5, 0.75]], "relaxed_in": "r²SCAN", "starting_structure": "a calculated one from the Alexandria database"}, "values": {"sites": {"Ac": {"Vzz_1e21_V_per_m2": -30.7, "asymmetry": 0.01}, "Bi": {"Vzz_1e21_V_per_m2": 13.0, "asymmetry": 0.0, "Vzz_axis": "along c", "isotope": "209Bi", "quadrupole_coupling_size_MHz": 133, "highest_NQR_line_MHz": 22.2}, "O": {"Vzz_1e21_V_per_m2": -0.37, "asymmetry": 0.0, "isotope": "17O", "quadrupole_coupling_size_MHz": 0.23, "highest_NQR_line_MHz": 0.069}, "H": {"Vzz_1e21_V_per_m2": -0.05, "asymmetry": 0.0, "isotope": "2H", "quadrupole_coupling_size_MHz": 0.0032, "highest_NQR_line_MHz": 0.0024}}}, "ground_state": {"method": "r²SCAN", "program": "dft", "energy_above_hull_meV_per_atom": 1, "magnetic_order": "none"}, "notes_on_the_results": {"notes": ["By Löwdin's projections, Bi's p orbital along the axis of Vzz holds 1.22 electrons, and the two across it 1.25 each on average. These counts move charge from anions to cations, so they compare only between sites with like neighbours, and to about 0.03 electron. In our tests an imbalance of under 0.2 electron followed the gradient poorly.", "At Ac, O and H, a coarser mesh of k-points may change the gradient by up to a quarter, or by 0.04 × 10²¹ V/m² where it is small.", "The remaining notes are on the crystal's structure and ground state.", "The ground state's bands, in r²SCAN, touch or overlap only slightly, and that functional can close a real gap.", "Spin–orbit coupling takes the ground state's density of states at the Fermi level from 0.03 to 0.07 per eV per atom."]}, "run_times": {"this_property": ["r²SCAN single point with electric field gradients, 2 runs (5 atoms, 800 eV cutoff): 43 s (1,728 k-points) and 65 s (3,200 k-points) on 4 vCPUs (AMD EPYC).", "r²SCAN single point (5 atoms, 800 k-points): 11 s on 4 vCPUs (AMD EPYC).", "Together these used 7.9 vCPU-minutes."]}}